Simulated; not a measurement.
{"formula": "AgTiTe3", "space_group": "P2_1/m", "property": "electric field gradients and quadrupole couplings", "method": {"name": "r²SCAN+rVV10", "program": "dft", "known_error": "In our tests on 74 crystals, 83 quadrupole couplings of various elements lay typically 10% from the measured ones, and within 25% four times in five, though small ones can be far off."}, "notes": ["The gradients are for atoms at rest. Vzz is the tensor's principal value of largest size. A coupling is the size of eQVzz/h, for the isotope's tabulated quadrupole moment Q (Stone, IAEA, INDC(NDS)-0833, 2021). A site's number counts its element's sites in the structure's order.", "Spin–orbit coupling is left out, which can move the gradients at and beside Te. In our tests it moved some heavy elements' by next to nothing, and Bi's in Bi₂Se₃ by over half."], "caution": "Some of these results are doubtful; see the notes after them.", "structure": {"cell": {"a": 7.46, "b": 3.894, "c": 9.534, "beta": 88.06}, "sites": [["Ag", "2e", 0.1046, 0.25, 0.4138], ["Ti", "2e", 0.4178, 0.25, 0.8463], ["Te", "2e", 0.1015, 0.25, 0.7091], ["Te", "2e", 0.4611, 0.25, 0.335], ["Te", "2e", 0.7382, 0.25, 0.9794]], "relaxed_in": "r²SCAN+rVV10", "starting_structure": "a calculated one from the Alexandria database"}, "values": {"sites": {"Ag": {"Vzz_1e21_V_per_m2": 3.73, "asymmetry": 0.83}, "Ti": {"Vzz_1e21_V_per_m2": -1.28, "asymmetry": 0.38, "Vzz_axis": "at 49° to its shortest bond (to Te)", "isotope": "49Ti", "quadrupole_coupling_size_MHz": 7.67, "highest_NQR_line_MHz": 1.62}, "Te1": {"Vzz_1e21_V_per_m2": -11.1, "asymmetry": 0.16}, "Te2": {"Vzz_1e21_V_per_m2": 7.49, "asymmetry": 0.11}, "Te3": {"Vzz_1e21_V_per_m2": -6.7, "asymmetry": 0.66}}}, "ground_state": {"method": "r²SCAN+rVV10", "program": "dft", "energy_above_hull_meV_per_atom": 86, "magnetic_order": "none"}, "notes_on_the_results": {"notes": ["At Ag, Te1, Te2 and Te3, a coarser mesh of k-points may change the gradient by up to a quarter, or by 0.04 × 10²¹ V/m² where it is small.", "Where the asymmetry is near 1, Vzz's sign and axis say little.", "The remaining notes are on the crystal's structure and ground state.", "The crystal's relaxation moved far from the starting structure."]}, "run_times": {"this_property": ["r²SCAN+rVV10 single point with electric field gradients, 2 runs (10 atoms): 36 s (720 k-points) and 60 s (1,440 k-points) on 16 vCPUs (Intel Xeon)."]}}